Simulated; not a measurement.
{"formula": "ScHfAu", "space_group": "C2/m", "property": "Bader charges", "method": {"name": "r²SCAN, with Bader's analysis of the density", "program": "our DFT code", "known_error": "In our tests on over 100 crystals, our DFT code's and VASP's mean charges of an element differed by 0.01 e in the median, and by about 0.3 e at most, in perchlorates, where our DFT code's match a calculation with all the electrons."}, "notes": ["A Bader charge is not an oxidation state: in a salt it's usually smaller, and in an alloy it also counts how the atoms share the space.", "Our own script averages the atoms' charges, and gives any maximum of the density on a bond between two like atoms of a non-metal or metalloid to those atoms.", "Electrons between the atoms, as in an electride, count as an atom's unless the density has a maximum there.", "The values leave out spin–orbit coupling."], "structure": {"cell": {"a": 15.098, "b": 3.342, "c": 4.912, "beta": 90.51}, "sites": [["Sc", "4i", 0.0837, 0, 0.2262], ["Hf", "4i", 0.2285, 0, 0.7475], ["Au", "4i", 0.4204, 0, 0.2972]], "relaxed_in": "r²SCAN", "starting_structure": "a calculated one from the Alexandria database"}, "values": {"mean_charges_e": {"Sc": 1.54, "Hf": 0.29, "Au": -1.84}, "mean_basin_volumes_Å3": {"Sc": 11.9, "Hf": 21.5, "Au": 28.5}}, "ground_state": {"method": "r²SCAN", "program": "our DFT code", "energy_above_hull_meV_per_atom": 100, "magnetic_order": "none"}, "run_times": {"this_property": ["Our DFT code, r²SCAN single point with Bader charges (6 atoms, 750 k-points): 53 s on 4 vCPUs (Intel Xeon)."]}}